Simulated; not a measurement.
{"formula": "Ca2Ag2Ge", "space_group": "C2/m", "property": "orbital make-up of the electronic states", "method": {"name": "r²SCAN, with Löwdin's projections of the states", "program": "our DFT code", "known_error": "In our tests on 61 crystals, our DFT code and VASP agreed within 0.05 eV on a centre and 1 point on a share nine times in ten, but another choice of orbitals often changes a share by 10 to 60% of itself, and typically moves a centre by 0.1 eV, or by 0.3 for an early metal's d and 0.7 for a metal's p."}, "notes": ["Our DFT code projects the states on free atoms' orbitals, made orthogonal by Löwdin's method, and our own script averages over energy, so counts and shares are approximate.", "A shell's centre is the mean energy of the middle 80% of its filled states, over all its element's atoms, and its marks are the means around their 10% and 90% points. Its count includes its share of the bonds, so a formally empty shell has one too.", "Energies are from the Fermi level, and states are counted down to −12 eV, or −17 for Ge 4s and Ge 4p. A shell may have gaps between its marks, so its centre is a mean and needn't be a level. Weight in a distant band can pull a mark far out, and the centre too.", "Densities of states are of both spins, and are converged to about 5%, except beside narrow peaks and in dips. Those at the Fermi level are averaged over about 0.1 eV, so beside a steep edge they take in its tail.", "The rest of the states lies in shells that aren't named, such as most elements' outer s, or in no orbital, as between the atoms. Most metals' empty p shells aren't projected on, so their neighbours' counts and shares take in part of that weight.", "The empty d shell of Ca is projected on for the shares, and not for the counts.", "The d shell of Ca is wide enough to take in part of the neighbours' states, so its weight at the Fermi level can be too high."], "values": {"filled_shells": {"Ag 4d": {"electrons_per_atom": 9.8, "centre_eV": -5.0, "lower_mark_eV": -5.5, "upper_mark_eV": -4.3}, "Ge 4s": {"electrons_per_atom": 1.7, "centre_eV": -8.26, "lower_mark_eV": -9.4, "upper_mark_eV": -2.7}, "Ge 4p": {"electrons_per_atom": 3.9, "centre_eV": -2.14, "lower_mark_eV": -5.3, "upper_mark_eV": -0.3}}, "states_at_the_fermi_level_per_eV_per_atom": 0.65, "mean_states_per_eV_per_atom_in_ranges_from_the_fermi_level": {"−1.5 to 0 eV": 0.48, "−0.3 to 0 eV": 0.6, "0 to 0.3 eV": 0.51, "0 to 1.5 eV": 0.43}, "shares_at_the_fermi_level_percent": {"Ca 3d": 35, "Ge 4p": 33, "Ag 4d": 5, "Ge 4s": 1, "the rest": 27}, "states_at_the_fermi_level_per_eV_per_atom_of_its_element": {"Ca 3d": 0.56, "Ag 4d": 0.079, "Ge 4s": 0.029, "Ge 4p": 1.06}}, "structure": {"cell": {"a": 10.741, "b": 4.434, "c": 11.195, "beta": 115.4}, "sites": [["Ca", "4i", 0.0165, 0, 0.3422], ["Ca", "4i", 0.1974, 0, 0.1169], ["Ag", "4i", 0.3486, 0, 0.4446], ["Ag", "4i", 0.4868, 0, 0.1163], ["Ge", "4i", 0.2764, 0, 0.6645]], "relaxed_in": "r²SCAN", "starting_structure": "a calculated one from the Alexandria database"}, "ground_state": {"method": "r²SCAN", "program": "our DFT code", "energy_above_hull_meV_per_atom": 96, "magnetic_order": "none"}, "notes_on_the_results": {"notes": ["Within 1.5 eV of the Fermi level the density of states, per eV and atom and averaged over about 0.1 eV, is highest (0.66) at −0.05 eV. It stays above half of that from −1.68 to +0.78 eV, which reaches beyond those 1.5 eV. Within 1.5 eV of the Fermi level it is lowest (0.31) at +0.90 eV."]}, "run_times": {"this_property": ["Our DFT code, r²SCAN single point with density of states, 2 runs (10 atoms, 9×9×9 k-mesh, 17×17×17 k-mesh for the density of states): 3.8 to 4.2 min each on 16 vCPUs (Intel Xeon).", "Of these, the runs added for the analysis of the shells (methods run: r²SCAN) used 67 vCPU-minutes.", "Of these, the runs added for the analysis of the Fermi level (methods run: r²SCAN) used 60 vCPU-minutes.", "A calculation may also rest on runs that weren't added for it."]}}